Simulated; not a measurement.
{"formula": "Sr2LaF7", "space_group": "R3m", "property": "effective masses", "method": {"name": "r²SCAN without spin–orbit coupling or phonons, as the bare bands' conductivity masses, averaged over each edge's carriers at 300 K", "program": "The DFT code and BoltzTraP2 26.3.1"}, "notes": ["A carrier's mass is the harmonic mean over directions.", "The distance to the next band is the least at one k-point, among the states within 0.1 eV of the edge.", "A density-of-states mass gives the effective density of states at 300 K, and can lie under the conductivity mass where a band isn't parabolic.", "Values are capped at 50 mₑ. A heavier mass is only rough, and the interpolation's noise can make it far too light.", "Coordinates of k are in the reciprocal axes of the conventional cell.", "The remaining notes are on the crystal's structure and ground state.", "The gap of a halide in r²SCAN is typically 25 to 35% too narrow, by our tests."], "caution": "Some of these results are doubtful; see the notes after them.", "structure": {"cell": {"a": 4.084, "c": 62.97}, "sites": [["Sr", "3a", 0, 0, 0], ["Sr", "3a", 0, 0, 0.1606], ["Sr", "3a", 0, 0, 0.4399], ["Sr", "3a", 0, 0, 0.7201], ["La", "3a", 0, 0, 0.2764], ["La", "3a", 0, 0, 0.5496], ["F", "3a", 0, 0, 0.0406], ["F", "3a", 0, 0, 0.1201], ["F", "3a", 0, 0, 0.1983], ["F", "3a", 0, 0, 0.237], ["F", "3a", 0, 0, 0.3187], ["F", "3a", 0, 0, 0.4008], ["F", "3a", 0, 0, 0.5097], ["F", "3a", 0, 0, 0.6089], ["F", "3a", 0, 0, 0.6805], ["F", "3a", 0, 0, 0.76], ["F", "3a", 0, 0, 0.8143], ["F", "3a", 0, 0, 0.8793], ["F", "3a", 0, 0, 0.9233], ["F", "3a", 0, 0, 0.9624]], "relaxed_in": "r²SCAN", "starting_structure": "a calculated one from the Alexandria database"}, "values": {"electron_mass_mₑ": "over 50", "electron_masses_by_direction_mₑ": {"in the ab plane": "over 50", "along c": "over 50"}, "electron_density_of_states_mass_mₑ": 24, "effective_density_of_conduction_states_at_300_K_per_cm3": 2.9e+21, "conduction_bottom_at": "near k = (0.33, 0.33, 0)", "distance_to_the_next_conduction_band_eV": 0.0, "hole_mass_mₑ": "over 50", "hole_masses_by_direction_mₑ": {"in the ab plane": "over 50", "along c": "over 50"}, "hole_density_of_states_mass_mₑ": 30, "effective_density_of_valence_states_at_300_K_per_cm3": 4.2e+21, "valence_top_at": "near k = (0.33, 0, 1.33)", "distance_to_the_next_valence_band_eV": 0.24}, "ground_state": {"method": "r²SCAN", "program": "dft", "energy_above_hull_meV_per_atom": 68, "magnetic_order": "none"}, "notes_on_the_results": {"notes": ["Electrons, whose edge lies at a point near k = (0.33, 0.33, 0): 52 mₑ in the ab plane and over 11000 along c, with a harmonic mean of 77. Their density-of-states mass, with all bands and valleys, is 23.6 mₑ. At the edge's own wavevector, the next band lies 0.05 eV higher. Among the states within 0.1 eV of the edge, that vertical distance falls to zero.", "Holes, whose edge lies at a point near k = (0.33, 0, 1.33): 62 mₑ in the ab plane and over 100000 along c, with a harmonic mean of 93. Their density-of-states mass, with all bands and valleys, is 30.5 mₑ. At the edge's own wavevector, the next band lies 0.47 eV lower. Among the states within 0.1 eV of the edge, that vertical distance falls to about 0.24 eV.", "HSE06 puts the conduction bottom at Γ, so the electrons' masses may differ from these.", "The remaining notes are on the crystal's structure and ground state.", "The crystal's relaxation began in space group Cm with 20 atoms in the primitive cell, and ended within 0.03 Å of the higher symmetry of space group R3m."], "on_the_method": {"known_error": "We have no test on bands as narrow as its electrons' and holes', whose masses depend strongly on the functional, and whose real carriers often hop as small polarons."}}, "run_times": {"this_property": ["r²SCAN single point with band energies, 4 runs (20 atoms, 36 k-points): from 16 s (bands at 40 k-points) to 58 s (bands at 320 k-points) on 16 vCPUs (AMD EPYC), summing to 2.4 min.", "r²SCAN single point with band energies (20 atoms, 36 k-points, bands at 2 k-points): 13 s on 4 vCPUs (AMD EPYC).", "BoltzTraP2, band interpolation and Boltzmann transport (20 atoms, 10 bands, 59 irreducible k-points): 6 s on 4 vCPUs (AMD EPYC).", "Together these used 40 vCPU-minutes."]}}